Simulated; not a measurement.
{"formula": "LaPtGa2Al4", "space_group": "P4/mmm", "property": "plasma frequency and Fermi velocity", "method": {"name": "r²SCAN", "program": "The DFT code and BoltzTraP2 26.3.1", "known_error": "In our tests on 28 metals, its plasma frequencies missed the measured ones by 13% in the median and were mostly too high, most of all in the magnets Fe and FeSn, at 1.7 and 2.6 times the measured."}, "notes": ["BoltzTraP2 interpolated the bands from 816 irreducible k-points. The sums over the Fermi surface are at 300 K, without spin–orbit coupling. The plasma frequency is Drude's, unscreened. All electrons are taken to have one mean free path λ, which isn't calculated. Correlations that make electrons heavier are left out."], "structure": {"cell": {"a": 4.288, "c": 8.216}, "sites": [["La", "1a", 0, 0, 0], ["Pt", "1b", 0, 0, 0.5], ["Ga", "2h", 0.5, 0.5, 0.1482], ["Al", "4i", 0, 0.5, 0.3321]], "relaxed_in": "r²SCAN", "starting_structure": "a calculated one from the Open Quantum Materials Database"}, "values": {"plasma_frequency_eV": 4.16, "rms_fermi_velocity_1e5_m_per_s": 8.09, "resistivity_times_mean_free_path_1e-16_ohm_m2": 24.4, "lowest_plasma_frequency_eV": 3.53, "highest_plasma_frequency_eV": 4.45, "resistivity_times_mean_free_path_along_best_axis_1e-16_ohm_m2": 22.4, "resistivity_times_mean_free_path_along_worst_axis_1e-16_ohm_m2": 29.9}, "ground_state": {"method": "r²SCAN", "program": "dft", "energy_above_hull_meV_per_atom": 0, "magnetic_order": "none"}, "notes_on_the_results": {"notes": ["The plasma frequency is 4.45 eV in the ab plane and 3.53 along c, with a root mean square of 4.16. On their own k-mesh, these sums have 0.19 states per eV and atom at the Fermi level.", "The resistivity times λ is 22.4 × 10⁻¹⁶ Ω m² in the ab plane and 29.9 along c, with a harmonic mean of 24.4."]}, "run_times": {"this_property": ["r²SCAN single point with band energies, 2 runs (8 atoms, 294 k-points): 16 s (bands at 60 k-points) and 18 s (bands at 140 k-points) on 4 vCPUs (AMD EPYC).", "r²SCAN single point with band energies, 5 runs (8 atoms, 294 k-points): from 10 s (bands at 816 k-points) to 13 s (bands at 320 k-points) on 16 vCPUs (AMD EPYC), summing to 56 s.", "BoltzTraP2, band interpolation and Boltzmann transport, 4 runs (8 atoms, 4 bands): from 7 s (60 irreducible k-points) to 11 s (816 irreducible k-points) on 4 vCPUs (Intel Xeon), summing to 34 s.", "Together these used 19 vCPU-minutes."]}}